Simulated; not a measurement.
{"material": "amorphous SiO₂/largely crystalline HfO₂ with an oxide layer of 50% Nb and 50% P", "family": "dipole layers between amorphous silica and largely crystalline hafnia", "design": {"dopant": "P", "codopant": "Nb", "share": 50}, "added_cations_1e14_per_cm2": {"Nb": 3.63, "P": 3.63}, "method": "Learned potentials made this structure. NEP89 quenched the two films, and PET-MAD relaxed them, and then, with every mass set to 25 u, melted the middle of the stack at 5000 K, held it at 3200 K for 4.5 ps, cooled it to 1400 K in 9 ps and then to 100 K, and relaxed it. r²SCAN at 500 eV (PAW, Γ point, dipole correction) then relaxed it for up to 12 steps, towards 0.12 eV/Å. Atoms tagged 0 stayed where the potentials put them, and those tagged 2 moved as one body. The undoped stacks' and crystalline oxides' values were calculated beforehand in the DFT code, with the same PAW files. A threshold shift is the vacuum step of a blank, which is the same stack with a layer of HfO₂, less this stack's. In trials with P alone, no chain of bonds joined the silica to the hafnia in 3 of 16 cells. The shift of such a cell is that of two separate faces with the oxide between them, and not of a bonded gate stack.", "check_against_measurements": "This method missed its check: for six elements, differences between mean shifts were 0.32 V off, where 0.25 was allowed and predicting no change gives 0.44. That supports a large change's direction, and not its size. The other quantities are unchecked. No measured shift was compared for Nb. No measured shift was compared for P.", "limits": "There is no silicon channel, gate metal or fixed charge, and the layer was put at the interface by hand. The potentials have no explicit long-range electrostatics. PET-MAD's energies favour large dipoles more than r²SCAN's do, so it probably exaggerates differences between layers. The slab's free faces can set its gap. The melt's height is fixed by an assumed volume for each oxide, which the added thickness mostly repeats.", "note": "This is one small glass. Its step scatters from glass to glass by 0.6 to 1.2 V, depending on the layer, so only the mean of many is a prediction. A state's shares are as the DFT code divides it among the atoms, and another division would give other shares.", "zero_of_the_shifts": "The blank only adds HfO₂ to HfO₂, which should shift nothing, yet its vacuum step lies 0.26 ± 0.05 V from that of the stack with no layer, for an unknown cause. So the zero of these shifts is unsure by about that much, and those from the blank were mostly more negative than the measured ones.", "threshold_shift_of_all_cells_V": {"mean": -0.368, "standard_error": 0.099, "cells": 125, "mean_from_the_stack_with_no_layer": -0.098}, "r2SCAN": {"vacuum_step_hafnia_less_silica_eV": -1.024, "slab_gap_eV": 3.043, "highest_filled_state_shares": {"O": 0.95, "Si": 0.0, "Hf": 0.04, "Nb": 0.0, "P": 0.0}, "lowest_empty_state_shares": {"O": 0.31, "Si": 0.01, "Hf": 0.0, "Nb": 0.66, "P": 0.01}, "threshold_shift_V": -0.398, "largest_force_left_eV_per_angstrom": 0.086, "dopants": {"Nb": {"effective_coordination_number": 5.19, "oxygen_bond_angstrom": 1.952, "share_of_its_oxygens_on_Si": 0.2, "share_of_its_oxygens_on_Hf": 0.3}, "P": {"effective_coordination_number": 3.95, "oxygen_bond_angstrom": 1.536, "share_of_its_oxygens_on_Si": 0.19, "share_of_its_oxygens_on_Hf": 0.19}}, "Si_O_Si_bridges": 43, "oxygens_on_one_Si": 10, "O_O_bonds": 0}, "structure_from_the_learned_potentials": {"cell_angstrom": [10.5, 10.5, 30.0], "elements": "O O Si O O O O O O Si Si O Si Si Si O O O Si O O O Si O O O Si Si O O Si O O O Si O Si O O Si O O O O O Si O Si O Si Si O O Si Si Si O O O O O Si O O O O Si Si O O O O Hf Hf O Hf O O Hf O Hf O O Hf Hf O Hf O Hf O O O O O O Hf O O O O O Hf O Hf O O Hf Hf O O Hf O O O O O O O O O Hf O O O O Hf O O Hf Hf Hf O O Hf O Hf Hf O O O O O Hf O O O O O O Nb O P O O P O O O O P O O O O O P Nb Nb O Nb O O", "tags": "1000010001111101010001000001111010010001110111011001110010010001001010101112121211112221212222111111221111212121222121221211221211112222222211221111111111111111111111111111", "positions_angstrom": [[5.216, 4.494, 10.112], [2.27, 1.735, 8.331], [4.449, 5.534, 6.134], [8.019, 7.15, 5.141], [8.524, 3.012, 6.366], [9.999, 5.257, 10.362], [5.318, 6.712, 5.393], [0.569, 9.319, 8.581], [6.514, 10.289, 7.632], [3.077, 0.865, 9.471], [1.126, 7.695, 12.07], [5.926, 8.443, 9.694], [1.589, 3.073, 11.041], [4.859, 9.192, 17.885], [6.81, 8.898, 8.449], [10.048, 7.966, 12.345], [5.598, 1.404, 5.768], [8.33, 9.071, 9.062], [6.651, 0.181, 6.033], [6.735, 7.722, 7.339], [9.37, 0.597, 7.785], [3.14, 1.431, 17.35], [8.494, 4.187, 7.478], [1.124, 5.967, 8.257], [9.398, 8.479, 6.832], [2.342, 7.92, 7.11], [1.857, 1.486, 6.744], [9.485, 3.707, 10.128], [4.566, 0.786, 10.13], [1.645, 6.399, 12.871], [7.255, 2.83, 12.082], [7.057, 4.287, 8.179], [3.92, 5.049, 12.436], [2.818, 5.676, 6.04], [5.484, 4.293, 8.523], [1.783, 3.623, 12.557], [4.62, 2.615, 6.266], [8.17, 0.663, 5.597], [8.886, 5.684, 7.062], [6.187, 8.183, 11.271], [1.826, 9.117, 12.509], [8.774, 10.042, 13.01], [1.88, 10.378, 6.512], [5.681, 6.692, 11.609], [0.033, 2.702, 10.815], [0.99, 5.722, 9.834], [4.791, 5.529, 7.729], [2.456, 5.006, 13.113], [3.797, 0.693, 12.699], [1.972, 9.331, 7.745], [1.638, 6.504, 6.79], [8.043, 3.296, 10.721], [4.85, 7.903, 18.905], [5.316, 5.106, 11.635], [9.27, 1.555, 6.462], [6.573, 7.714, 5.719], [1.331, 7.167, 10.53], [0.367, 1.914, 6.185], [4.869, 4.063, 5.534], [5.493, 9.472, 11.96], [4.868, 2.918, 7.868], [9.285, 6.987, 6.18], [3.149, 9.836, 8.737], [6.379, 4.163, 12.443], [9.59, 3.572, 8.506], [6.321, 9.27, 5.247], [5.053, 0.512, 11.662], [9.541, 9.507, 8.088], [2.343, 1.666, 10.739], [3.066, 2.214, 5.946], [1.952, 4.42, 10.149], [0.346, 6.641, 5.788], [5.086, 3.966, 20.815], [8.416, 4.213, 20.8], [3.282, 2.973, 20.976], [3.218, 0.617, 23.322], [6.8, 8.276, 20.496], [8.468, 9.709, 22.843], [5.035, 9.434, 20.789], [6.717, 7.304, 24.856], [8.133, 9.584, 17.266], [6.701, 0.176, 21.222], [10.26, 5.589, 21.139], [10.335, 1.473, 19.494], [10.218, 5.865, 23.333], [3.214, 4.491, 24.806], [8.471, 3.2, 24.429], [6.801, 5.646, 21.18], [4.969, 8.452, 24.427], [5.089, 5.396, 19.39], [1.469, 6.981, 23.04], [4.967, 1.735, 23.036], [4.968, 6.983, 23.038], [3.216, 9.741, 24.79], [10.083, 8.254, 20.658], [8.424, 9.527, 20.73], [4.705, 10.41, 18.97], [2.417, 7.303, 15.738], [1.471, 0.176, 19.288], [4.26, 3.362, 16.156], [10.216, 7.303, 24.856], [3.218, 5.864, 23.333], [6.83, 3.057, 20.734], [1.458, 4.078, 20.764], [3.484, 9.124, 17.029], [10.165, 0.321, 21.203], [6.717, 5.867, 23.33], [3.199, 1.536, 19.438], [10.222, 2.05, 24.849], [1.491, 2.645, 19.263], [8.468, 8.455, 24.428], [0.334, 6.059, 17.108], [8.473, 4.459, 22.85], [1.472, 1.735, 23.031], [1.464, 9.706, 22.842], [4.728, 3.008, 18.889], [6.72, 9.747, 24.799], [3.288, 8.245, 20.922], [4.974, 9.708, 22.844], [10.223, 4.493, 24.807], [1.462, 9.269, 20.684], [3.218, 2.047, 24.856], [8.925, 10.433, 18.964], [1.542, 7.848, 19.142], [4.964, 4.457, 22.85], [4.968, 3.2, 24.431], [8.516, 5.444, 19.2], [6.719, 4.494, 24.801], [3.175, 6.652, 19.545], [6.862, 6.656, 19.207], [10.282, 6.673, 19.265], [3.175, 5.534, 21.207], [8.467, 6.984, 23.039], [10.22, 0.616, 23.323], [6.718, 2.053, 24.852], [1.468, 8.45, 24.427], [6.718, 0.618, 23.324], [3.221, 7.301, 24.859], [10.218, 9.745, 24.798], [8.47, 1.734, 23.036], [9.116, 10.2, 15.641], [3.339, 0.304, 21.151], [1.471, 3.199, 24.429], [1.468, 4.455, 22.848], [9.045, 2.558, 18.24], [8.331, 2.285, 13.169], [0.552, 0.944, 13.741], [8.261, 7.833, 14.172], [8.504, 7.868, 18.407], [5.248, 4.362, 17.562], [2.422, 4.929, 14.704], [8.044, 2.324, 17.085], [6.244, 1.571, 11.883], [7.322, 0.989, 17.215], [2.772, 8.756, 15.702], [7.76, 8.219, 11.678], [1.805, 3.404, 16.606], [3.45, 5.585, 17.559], [10.078, 3.004, 20.825], [2.982, 2.445, 16.243], [1.483, 5.371, 19.259], [2.794, 1.699, 14.924], [6.966, 3.424, 17.117], [1.568, 9.68, 15.448], [6.217, 9.118, 17.066], [8.68, 8.471, 12.927], [9.28, 0.97, 14.259], [1.899, 5.412, 16.481], [6.252, 5.9, 17.353], [2.357, 0.068, 13.731], [3.681, 9.233, 14.537], [8.841, 2.321, 15.75]]}, "structure_after_r2SCAN": {"cell_angstrom": [10.5, 10.5, 30.0], "elements": "O O Si O O O O O O Si Si O Si Si Si O O O Si O O O Si O O O Si Si O O Si O O O Si O Si O O Si O O O O O Si O Si O Si Si O O Si Si Si O O O O O Si O O O O Si Si O O O O Hf Hf O Hf O O Hf O Hf O O Hf Hf O Hf O Hf O O O O O O Hf O O O O O Hf O Hf O O Hf Hf O O Hf O O O O O O O O O Hf O O O O Hf O O Hf Hf Hf O O Hf O Hf Hf O O O O O Hf O O O O O O Nb O P O O P O O O O P O O O O O P Nb Nb O Nb O O", "tags": "1000010001111101010001000001111010010001110111011001110010010001001010101112121211112221212222111111221111212121222121221211221211112222222211221111111111111111111111111111", "positions_angstrom": [[5.277, 4.444, 10.118], [2.27, 1.735, 8.331], [4.449, 5.534, 6.134], [8.019, 7.15, 5.141], [8.524, 3.012, 6.366], [10.076, 5.18, 10.392], [5.318, 6.712, 5.393], [0.569, 9.319, 8.581], [6.514, 10.289, 7.632], [3.156, 0.861, 9.437], [1.214, 7.519, 12.127], [5.984, 8.343, 9.695], [1.666, 3.017, 10.998], [5.532, 8.753, 17.628], [6.81, 8.898, 8.449], [10.135, 7.707, 12.45], [5.598, 1.404, 5.768], [8.329, 9.081, 9.062], [6.651, 0.181, 6.033], [6.735, 7.722, 7.339], [9.37, 0.597, 7.785], [3.827, 1.022, 17.116], [8.494, 4.187, 7.478], [1.124, 5.967, 8.257], [9.398, 8.479, 6.832], [2.342, 7.92, 7.11], [1.857, 1.486, 6.744], [9.55, 3.642, 10.128], [4.679, 0.729, 10.041], [1.777, 6.25, 12.941], [7.371, 2.744, 12.113], [7.057, 4.287, 8.179], [4.025, 4.9, 12.418], [2.818, 5.676, 6.04], [5.484, 4.293, 8.523], [1.824, 3.542, 12.52], [4.62, 2.615, 6.266], [8.17, 0.663, 5.597], [8.886, 5.684, 7.062], [6.306, 8.081, 11.265], [1.913, 8.93, 12.525], [8.963, 9.903, 12.877], [1.88, 10.378, 6.512], [5.737, 6.618, 11.626], [0.125, 2.613, 10.737], [1.048, 5.656, 9.828], [4.791, 5.529, 7.729], [2.579, 4.854, 13.113], [3.887, 0.475, 12.549], [1.972, 9.331, 7.745], [1.638, 6.504, 6.79], [8.133, 3.211, 10.74], [5.577, 7.47, 18.653], [5.425, 5.02, 11.647], [9.27, 1.555, 6.462], [6.573, 7.714, 5.719], [1.413, 7.057, 10.574], [0.367, 1.914, 6.185], [4.869, 4.063, 5.534], [5.732, 9.442, 11.911], [4.868, 2.918, 7.868], [9.285, 6.987, 6.18], [3.149, 9.836, 8.737], [6.517, 4.108, 12.455], [9.59, 3.572, 8.506], [6.321, 9.27, 5.247], [5.188, 0.435, 11.566], [9.541, 9.507, 8.088], [2.488, 1.654, 10.717], [3.066, 2.214, 5.946], [2.022, 4.358, 10.098], [0.346, 6.641, 5.788], [5.822, 3.42, 20.541], [9.133, 3.562, 20.505], [4.033, 2.373, 20.752], [3.977, -0.052, 23.064], [7.475, 7.636, 20.403], [9.227, 9.039, 22.585], [5.781, 8.882, 20.532], [7.475, 6.634, 24.598], [8.759, 9.173, 17.005], [7.469, -0.427, 20.942], [11.068, 4.967, 20.873], [11.058, 0.902, 19.3], [10.976, 5.195, 23.075], [3.973, 3.821, 24.549], [9.23, 2.531, 24.171], [7.529, 4.972, 20.936], [5.728, 7.782, 24.169], [5.794, 4.955, 19.181], [2.228, 6.311, 22.783], [5.725, 1.066, 22.778], [5.727, 6.314, 22.78], [3.974, 9.072, 24.532], [10.83, 7.677, 20.455], [9.148, 8.89, 20.412], [5.433, 9.956, 18.734], [2.751, 7.026, 15.756], [2.219, -0.365, 19.042], [4.837, 3.006, 15.9], [10.975, 6.634, 24.598], [3.977, 5.194, 23.075], [7.529, 2.446, 20.408], [2.212, 3.518, 20.494], [4.14, 8.75, 16.812], [10.922, -0.303, 20.945], [7.476, 5.198, 23.072], [3.916, 0.998, 19.205], [10.98, 1.381, 24.592], [2.2, 2.096, 19.045], [9.227, 7.785, 24.17], [0.776, 5.67, 17.026], [9.232, 3.79, 22.592], [2.231, 1.065, 22.773], [2.222, 9.037, 22.585], [5.323, 2.628, 18.613], [7.479, 9.077, 24.541], [4.048, 7.664, 20.708], [5.732, 9.038, 22.586], [10.981, 3.823, 24.549], [2.223, 8.725, 20.446], [3.977, 1.378, 24.598], [9.672, 9.932, 18.698], [2.282, 7.309, 18.933], [5.722, 3.787, 22.592], [5.726, 2.53, 24.173], [9.246, 4.953, 19.006], [7.477, 3.824, 24.543], [3.937, 6.148, 19.326], [7.592, 6.131, 19.01], [11.01, 6.12, 19.107], [3.884, 4.929, 20.933], [9.225, 6.314, 22.781], [10.979, -0.054, 23.065], [7.477, 1.384, 24.594], [2.227, 7.781, 24.17], [7.477, -0.052, 23.066], [3.979, 6.631, 24.601], [10.976, 9.075, 24.54], [9.228, 1.065, 22.778], [9.669, 9.951, 15.41], [4.048, -0.3, 20.906], [2.229, 2.53, 24.171], [2.227, 3.786, 22.59], [9.65, 2.144, 18.218], [8.451, 2.145, 13.172], [0.86, 0.791, 13.598], [8.322, 7.831, 14.218], [9.07, 7.499, 18.323], [5.836, 4.013, 17.32], [2.666, 4.655, 14.691], [8.644, 1.934, 17.059], [6.302, 1.549, 11.86], [7.971, 0.566, 17.13], [3.203, 8.444, 15.616], [7.881, 8.014, 11.688], [2.444, 3.064, 16.612], [4.166, 5.282, 17.29], [10.826, 2.406, 20.646], [3.563, 2.112, 16.108], [2.246, 4.821, 18.901], [3.178, 1.439, 14.797], [7.558, 3.001, 17.095], [2.036, 9.461, 15.532], [6.863, 8.723, 16.77], [8.79, 8.346, 12.926], [9.593, 0.808, 14.12], [2.404, 5.063, 16.507], [6.949, 5.474, 17.124], [2.597, -0.185, 13.717], [3.947, 8.857, 14.324], [9.4, 2.034, 15.704]]}, "run_times": ["melt and quench of 2 cells with the learned potential PET-MAD, 64 runs (172 atoms): 2,159 to 6,848 s each on 4 vCPUs (AMD EPYC, Intel Xeon).", "r²SCAN relaxation, 127 runs (172 atoms): 137 to 785 s each on 16 vCPUs (AMD EPYC, Intel Xeon).", "HSE06 single point, 4 runs (172 atoms): 536 to 922 s each on 16 vCPUs (AMD EPYC, Intel Xeon)."]}